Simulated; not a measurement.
{"formula": "Mn3C2", "space_group": "R-3c", "property": "plasma frequency and Fermi velocity", "method": {"name": "r²SCAN", "program": "The DFT code and BoltzTraP2 26.3.1", "known_error": "In our tests on 28 metals, its plasma frequencies missed the measured ones by 13% in the median and were mostly too high, most of all in the magnets Fe and FeSn, at 1.7 and 2.6 times the measured."}, "notes": ["BoltzTraP2 interpolated the bands from 231 irreducible k-points. The sums over the Fermi surface are at 300 K, without spin–orbit coupling. The plasma frequency is Drude's, unscreened. All electrons are taken to have one mean free path λ, which isn't calculated. Correlations that make electrons heavier are left out.", "These are the figures of the magnetic order that is given, and can change much with that order.", "The remaining notes are on the crystal's structure and ground state.", "r²SCAN can give a metal moments that are too large, or that the real one lacks, and can choose the wrong order."], "values": {"plasma_frequency_eV": 3.32, "rms_fermi_velocity_1e5_m_per_s": 4.06, "resistivity_times_mean_free_path_1e-16_ohm_m2": 20.0, "lowest_plasma_frequency_eV": 2.88, "highest_plasma_frequency_eV": 4.05, "resistivity_times_mean_free_path_along_best_axis_1e-16_ohm_m2": 14.2, "resistivity_times_mean_free_path_along_worst_axis_1e-16_ohm_m2": 25.1, "spin_polarisation_of_current_percent": 18}, "structure": {"cell": {"a": 4.987, "c": 13.293}, "sites": [["Mn", "18e", 0.3176, 0, 0.25], ["C", "12c", 0, 0, 0.1543]], "relaxed_in": "r²SCAN", "starting_structure": "a calculated one from the Alexandria database"}, "ground_state": {"method": "r²SCAN", "program": "dft", "energy_above_hull_meV_per_atom": 61, "magnetic_order": "ferromagnetic"}, "notes_on_the_results": {"notes": ["The plasma frequency is 2.88 eV in the ab plane and 4.05 along c, with a root mean square of 3.32.", "The resistivity times λ is 25.1 × 10⁻¹⁶ Ω m² in the ab plane and 14.2 along c, with a harmonic mean of 20.0.", "The mean plasma frequency is 2.55 eV for the majority spin and 2.12 eV for the minority spin, which add in squares. In these sums the two spins have 0.09 and 0.16 states per eV and atom, with root-mean-square velocities of 5.21 and 3.24 × 10⁵ m/s. With one relaxation time, the current's spin polarisation is 18%, in favour of the majority spin."]}, "run_times": {"this_property": ["r²SCAN single point with band energies, 3 runs (10 atoms, 1,024 k-points, spin-polarised): from 15 s (bands at 94 k-points) to 17 s (bands at 320 k-points) on 16 vCPUs (AMD EPYC), summing to 49 s.", "BoltzTraP2, band interpolation and Boltzmann transport, 2 runs (10 atoms, 12 bands): 7 s (94 irreducible k-points) and 7 s (231 irreducible k-points) on 4 vCPUs (AMD EPYC).", "Together these used 14 vCPU-minutes."]}}